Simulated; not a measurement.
{"material": "amorphous Si₉₄Ca₆ oxynitride with 80% N", "nominal_atomic_percent": {"Ca": 2.51, "N": 46.47, "O": 11.62, "Si": 39.4}, "how_its_cells_were_made": "The learned potential PET-MAD-S 1.6 cooled 6 melts of about 100 atoms (starting temperature 3800 to 4200 K) at 84 to 93 K/ps, with its pressure corrected to DFT's, to 45% of their starting temperature, and then to 300 K in a few ps. VASP, in r²SCAN+rVV10 without spin, then relaxed each glass's atoms and volume at 0 K. Springs kept the hot anions from pairing. So fast a quench leaves more disorder than a real glass has, and the composition may really crystallise or unmix.", "cell": "Number 3 of 6. One cell's values scatter about the glass's.", "atoms_in_the_cell": {"Ca": 3, "N": 46, "O": 12, "Si": 39}, "structure": {"method": "A learned potential's quench, last relaxed in r²SCAN+rVV10 by our DFT code.", "cubic_cell_side_angstrom": 10.414, "positions_angstrom": {"Ca": [[2.74, 8.87, 8.17], [8.68, 0.6, 5.17], [7.02, 0.64, 0.49]], "N": [[10.1, 4.9, 4.41], [10.01, 3.19, 0.04], [4.6, 4.64, 9.54], [0.6, 5.17, 7.02], [6.35, 1.21, 6.95], [7.69, 3.84, 6.26], [0.9, 3.21, 2.5], [7.15, 9.66, 2.51], [10.03, 9.72, 6.55], [7.0, 6.25, 4.93], [2.34, 9.1, 5.55], [1.44, 0.66, 7.26], [3.8, 3.39, 3.56], [6.12, 7.06, 10.09], [4.67, 9.6, 0.27], [3.47, 4.46, 1.5], [4.06, 1.85, 5.37], [2.39, 6.2, 4.83], [0.52, 7.59, 8.2], [2.43, 0.46, 9.84], [6.12, 1.49, 3.45], [3.89, 2.11, 8.1], [5.08, 1.84, 0.15], [0.31, 7.41, 5.37], [0.46, 0.27, 4.23], [8.79, 1.51, 7.75], [8.4, 7.61, 6.92], [8.63, 7.48, 9.79], [8.33, 2.38, 1.6], [6.52, 8.93, 8.4], [7.51, 4.97, 10.41], [6.61, 5.96, 7.78], [1.72, 5.27, 9.66], [3.34, 1.35, 2.15], [6.44, 4.22, 2.85], [1.02, 8.45, 0.35], [7.63, 6.92, 2.17], [1.26, 2.88, 8.36], [4.47, 9.97, 6.88], [6.8, 9.36, 5.43], [10.13, 10.01, 9.37], [4.75, 4.84, 5.9], [3.03, 6.63, 7.57], [4.52, 10.04, 3.99], [6.47, 3.29, 8.6], [1.74, 8.46, 2.91]], "O": [[9.66, 9.03, 2.16], [0.49, 0.64, 1.46], [9.21, 4.83, 1.92], [3.15, 6.91, 0.71], [8.66, 8.2, 4.25], [2.25, 3.63, 5.86], [10.21, 2.81, 5.96], [1.02, 6.06, 2.14], [2.14, 2.82, 0.33], [8.5, 2.68, 4.08], [4.52, 7.64, 5.52], [5.04, 6.16, 3.0]], "Si": [[7.55, 6.64, 0.49], [1.11, 3.68, 9.83], [6.25, 4.96, 9.15], [1.54, 6.12, 8.14], [4.32, 1.45, 3.65], [3.69, 6.29, 6.05], [9.08, 3.72, 5.21], [1.1, 10.27, 5.75], [10.03, 8.04, 6.76], [2.65, 3.0, 1.98], [6.5, 5.15, 6.23], [1.79, 7.39, 1.53], [3.9, 0.71, 0.56], [0.77, 5.79, 5.42], [4.63, 1.29, 6.82], [7.45, 2.47, 7.47], [2.32, 1.55, 8.43], [5.56, 8.58, 9.82], [8.25, 8.44, 2.71], [1.01, 10.17, 0.05], [1.77, 7.82, 4.54], [4.67, 4.58, 2.68], [10.21, 2.27, 1.52], [4.04, 9.21, 5.38], [4.92, 2.89, 9.29], [8.6, 3.91, 0.7], [10.16, 8.23, 9.59], [10.05, 0.46, 7.86], [0.98, 3.51, 6.84], [6.22, 9.9, 6.99], [0.54, 9.75, 2.88], [6.66, 5.93, 3.26], [6.19, 10.15, 3.76], [3.32, 5.37, 0.06], [7.24, 2.7, 2.99], [3.75, 3.52, 5.27], [0.18, 4.78, 2.75], [7.62, 7.8, 5.41], [7.44, 7.39, 8.36]]}}, "density": {"method": "The volume that VASP's r²SCAN+rVV10 gave after the learned potential's quench.", "known_error": "It was 4% from the measured density (root mean square) in 45 oxide glasses and dense films.", "g_per_cm3": 3.02}, "thermal_conductivity": {"method": "Calculated by the harmonic theory of Allen and Feldman, in r²SCAN+rVV10 without spin, by our plane-wave PAW DFT code. That relaxed the cell's atoms again at its volume, to 0.003 eV/Å, and found its force constants by perturbation theory, at 500 eV and Γ. They were interpolated to 4×4×4 wavevectors, with the long-ranged forces of the Born charges. A mode's diffusivity sums its couplings to the others by the heat flux, and we gave that sum's delta function a Gaussian's standard deviation of 1.8 meV, which is four spacings of the lower half of the modes. The modes have Bose–Einstein statistics, and the structure is frozen at every temperature. Anharmonicity, the long free paths of sound waves, any electrons' heat and a film's interfaces are left out.", "known_error": "It usually reads low, and it failed its check on films. For about 55 bulk oxide glasses at room temperature, it gave a median 0.8 of the measured value, and 0.65 to 1.1 for eight in ten. About a quarter of those were measured as diffusivities, which we multiplied by our own heat capacities. For 19 oxide and nitride films the median was 0.8 too, but that range was 0.5 to 1.6, and it predicted the changes between one laboratory's films no better than assuming none. In–Zn and In–Ga–Zn oxides read 0.45 to 0.75, and no oxide of Hf or Zr could be checked. Other temperatures are nearly unchecked, and the cold values can be much lower still, as Si₃N₄'s was at 100 K.", "cautions": ["Some of these results are doubtful; see the notes after them."], "at_300_k_w_per_m_k": 1.28, "along_x_y_and_z_at_300_k_w_per_m_k": [1.24, 1.33, 1.28], "by_temperature_w_per_m_k": {"100 K": 0.466, "150 K": 0.757, "200 K": 0.983, "250 K": 1.15, "300 K": 1.28, "400 K": 1.45, "500 K": 1.56, "600 K": 1.63}, "notes_on_the_results": {"cautions": ["In this cell, halving or doubling the Gaussian changes the value at 100 K by 12%."]}}, "dielectric_response": {"method": "Perturbation theory in r²SCAN+rVV10 by our DFT code, on a shifted 2×2×2 mesh, with the ions' part from the harmonic modes at Γ. One soft mode can dominate that part in a cell.", "known_error": "These weren't themselves checked against measurements. In 356 oxide cells both constants were a median 2% above those of a method in VASP, whose static constant erred by about 25% against measured oxides. That one was 1.6 to 1.8 times too high for five of nine films with much La or Zr, and only 0.4 to 0.6 of the four highest measured constants, those of Nb₂O₅, SrTa₂O₆, LaLuO₃ and a bismuth borate.", "electronic_dielectric_constant": 3.86, "static_dielectric_constant": 8.94, "mean_born_charges_e": {"Ca": 2.42, "N": -2.39, "O": -2.04, "Si": 3.26}}, "run_times": ["r²SCAN+rVV10 relaxation, perturbation theory with a field and Allen–Feldman sums in our DFT code (100 atoms): 378 s on 16 vCPUs (AMD EPYC)."]}